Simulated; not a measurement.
{"property": "binding of a point defect to a dislocation", "host": "SiC", "host_structure": "4H", "dislocation": "threading edge (a-type) dislocation", "burgers_vector": "1/3⟨11-20⟩, 3.08 Å long", "line": "[0001]", "glide_plane": "{1-100}", "form": "a bonding from a further search", "defect": "interstitial He", "series": ["Interstitials at the threading edge (a-type) dislocation in 4H-SiC, by defect", "Interstitial He at the dislocations of 4H-SiC, by dislocation"], "definition": "The defect's energy in the perfect crystal less that at its best place found at the core, each over the same cell without it, so that a positive value means attraction. The defect is defined by the atoms added and removed, and may take any shape. The main value has the Fermi level at the middle of each method's own gap, and on each side the charge that HSE06 makes stable there, among those found. The cores' own bands keep their filling.", "cell": "A periodic cell of 480 atoms, 10.1 Å long along the line, has two straight dislocations of opposite sign. Each lies 14 Å from the nearest other, and the cell was strained to cancel its mean stress, except along the line. One dislocation takes the defect.", "method": "Plane-wave PAW DFT in our DFT code, at 0 K, with no vibrations or spin–orbit coupling. Every run has a cutoff of 330 eV (the middle of its fade, and below the program's default for many elements) and Gaussian smearing of 0.01 eV. r²SCAN relaxed the structures, at its own lattice. The values in HSE06 and a dielectric-dependent r²SCAN hybrid (15.1% exact exchange, which is 1/ε∞ in r²SCAN) are single points on those. Each supercell's energy follows our DFT code's search for lower electronic states, magnetic ones included. The reference is a perfect supercell of 480 atoms with the same length along the line. Forces are under 0.02 eV/Å, at the k-point (¼, ¼, ¼). Charged cells have Kumagai and Oba's correction, with r²SCAN's static permittivity (a mean of 10.0), and the two cells are aligned by the potential at the atoms farthest from the cores. A charge counts only where our own test finds its carriers bound to the defect, and not spread through the cell or along a core. A carrier that only a hybrid's own relaxation would trap is missed.", "search": "At the core the learned potential PET-MAD made 96 relaxations, from unlike hollows and other places and from random leaps. At each charge of the main search another learned potential relaxed 76 starts. DFT relaxed 17 structures: the lowest of those, and at other charges its own lowest and some with a bond opened. The perfect crystal was searched likewise, with 2 in DFT.", "known_errors": "This kind of calculation missed its small check against measurements. In Si, r²SCAN binds neutral O 44% and neutral B 90% more strongly than measured, and neutral Au 53% more weakly, though measurements average over sites. A weaker check of sites, mostly against images of nitride alloys, passed with 9 of 10: in eight cases in GaN, AlN and diamond (four from one experiment) r²SCAN puts the solute on the observed side of the core, as its size alone would, and in GaN it picks the dislocation that gathers more Al, but not the one that gathers more Mg. Binding energies in other hosts, and the charge levels, are unchecked. In 15 repeats, a cell with 1.8 times the atoms changed r²SCAN's binding by 0.025 eV (3%) on average, and by up to 0.08 eV (20%) for a charged dopant in GaAs. In 5, a longer line changed it by 0.016 eV (1%) on average. In 29 random cases, two searches from different seeds, one twice as wide and neither with exchanges of atoms, gave main values within 0.05 eV in 25. For a vacancy and an interstitial in SiC they differed by 0.6 and 0.7 eV (19 and 66%). In 6 cases the energy at some charge differed by over 0.1 eV, so the other charges and the levels are less sure. On 67 bindings in 14 semiconductors, r²SCAN in VASP differed by 0.024 eV (2%) on average, and at most by 0.18 eV (43%), for Cu in InP. That leaves out five in which VASP ended in another spin state, and those in which it gave no value. In 58 tests of r²SCAN, PBEsol and RPBE on small cells, these settings gave forces within 0.5% of those at 600 eV with the default cores.", "doubts": ["Some of these results are doubtful; see the notes after them."], "charge": {"at_the_core": 0, "in_the_perfect_crystal": 0}, "binding_energy_eV": {"r²SCAN": 1.54, "HSE06": 1.51, "dielectric-dependent r²SCAN hybrid": 1.55}, "agreement": "All find attraction. They span 0.04 eV, or 3% of their mean size.", "by_charge": {"+2": {"r²SCAN at the core": "leaves holes in a band", "r²SCAN in the perfect crystal": "not calculated"}, "+1": {"r²SCAN at the core": "6 Si + 6 C at 2.38–2.87 Å, 1.0 μB, but not stable while the clean core is neutral, so the core itself may hold these carriers", "r²SCAN in the perfect crystal": "not calculated"}, "0": {"r²SCAN at the core": "1 Si + 1 C at 1.80–2.23 Å, 0.0 μB", "r²SCAN in the perfect crystal": "6 Si + 6 C at 2.01–2.46 Å, 0.0 μB", "binding_eV": {"r²SCAN": 1.54, "HSE06": 1.51}}, "−1": {"r²SCAN at the core": "6 Si + 6 C at 2.35–2.82 Å, 1.0 μB, but not stable while the clean core is neutral, so the core itself may hold these carriers", "r²SCAN in the perfect crystal": "not calculated"}, "−2": {"r²SCAN at the core": "6 Si + 6 C at 2.25–2.74 Å, 0.0 μB, but not stable while the clean core is neutral, so the core itself may hold these carriers", "r²SCAN in the perfect crystal": "not calculated"}}, "charge_levels": {"about": "Transitions between the charges that count, in eV above the perfect crystal's valence edge, so with no shallow, hydrogen-like ones. HSE06 has only the charges that r²SCAN makes stable in or near its gap, at the core or in the crystal. The core's are given only within the window in which the clean core stays neutral, as judged by the clean array's bands and by opening or forming a bond to trap two carriers, with like trials of one. Here it's narrowed by a deeper trap, which separate runs found by relaxing a guest's charged form without the guest.", "r²SCAN": {"crystal's_gap": 2.61, "in_the_perfect_crystal": "none found", "window": [0.69, 1.22], "at_the_core": "none found", "binding_eV_with_the_Fermi_level_at_the_window's_ends": [1.54, 1.54]}, "HSE06": {"crystal's_gap": 3.14, "in_the_perfect_crystal": "none found", "window": [0.97, 1.71], "at_the_core": "none found", "binding_eV_with_the_Fermi_level_at_the_window's_ends": [1.51, 1.51]}}, "by_place": {"about": "r²SCAN's binding at each unlike place that it relaxed, with the charge 0 there and in the perfect crystal.", "columns": ["x from the core's middle (Å)", "y", "the clean site's volume (% over the crystal's)", "nearest atoms", "binding (eV)"], "rows": [[-0.8, -0.2, 25.6, "1 Si + 1 C at 1.80–2.23 Å", 1.54], [-1.0, -1.3, 22.1, "6 Si + 6 C at 2.41–2.83 Å", 1.45], [0.5, -0.7, 8.7, "6 C + 6 Si at 2.24–2.79 Å", 1.23], [0.4, -0.4, 9.1, "4 Si + 7 C at 2.18–2.69 Å", 1.23], [0.4, 0.6, 12.9, "3 Si + 4 C at 2.06–2.54 Å", 1.08]]}, "structures_in_r²SCAN": {"about": "Of the main states. Atoms are given in Å from the guest, with z along the line, and at the core y normal to {1-100}. The crystal's nearest neighbours are 1.89 Å apart. An interstitial's clean site is the six nearest atoms of the clean cell. A Löwdin charge depends on its basis, and suits only a comparison of the two places.", "clean_core": {"period_ang": 10.08, "in_10.08_ang_of_line": {"rings_of_3_4_5_or_7_atoms": {"4": 1, "5": 2, "7": 2}, "atoms_without_their_four_usual_neighbours": {"C bonded to 1 C and 3 Si": 2, "C bonded to 3 Si": 3, "Si bonded to 3 C": 3, "Si bonded to 3 C and 1 Si": 2}}, "shortest_and_longest_bonds_ang": {"Si–C": [1.74, 2.07], "Si–Si": [2.21, 2.21], "C–C": [1.63, 1.63]}, "least_and_greatest_bond_angle_deg": [81, 135]}, "at_the_core": {"ang_from_the_core's_middle": 0.8, "side": "level with its middle", "clean_site's_Voronoi_volume_percent_over_the_crystal's": 25.6, "electron's_potential_energy_at_the_clean_site_over_the_far_atoms'_eV": -0.01, "nearest_atoms": "1 Si + 1 C at 1.80–2.23 Å", "host_atoms_that_moved_over_0.3_bonds": 0, "Lowdin_charge_e": 0.15, "moment_added_to_the_cell_muB": 0.0, "atoms": ["He 0.00 0.00 0.00", "Si -1.51 0.47 0.86", "C 2.07 -0.83 0.07", "C 1.11 2.21 0.09", "C -2.51 -0.79 0.12", "C -1.09 0.38 -2.39", "Si 1.94 -0.75 -1.67", "C -1.73 2.09 0.11", "C -1.12 0.21 2.61", "Si 1.44 -2.44 0.77", "Si 1.08 2.31 -1.65", "Si -2.38 -0.73 -1.78", "Si -0.30 3.06 0.75", "Si -1.64 2.05 -1.81", "C -0.30 -3.30 0.15", "Si -2.05 -2.55 0.76"]}, "in_the_perfect_crystal": {"nearest_atoms": "6 Si + 6 C at 2.01–2.46 Å", "host_atoms_that_moved_over_0.3_bonds": 0, "Lowdin_charge_e": 0.11, "moment_added_to_the_cell_muB": 0.0, "relaxation_volume_from_the_cell's_pressure_ang3": 3.5, "atoms": ["He 0.00 0.00 0.00", "Si -1.58 0.91 -0.85", "Si 0.00 -1.82 -0.85", "Si 1.58 0.91 -0.85", "C -1.56 0.90 1.06", "C 0.00 -1.81 1.06", "C 1.57 0.90 1.06", "C -1.55 -0.89 -1.47", "C 1.55 -0.89 -1.47", "C 0.00 1.79 -1.47", "Si -1.55 -0.90 1.69", "Si 1.55 -0.90 1.69", "Si 0.00 1.79 1.69"]}}, "notes_on_the_results": {"doubts": ["In r²SCAN the clean cell would itself take up charge at that Fermi level, so the neutral line isn't the true reference there.", "The cell's two cores are bonded differently, and the defect's has more dangling bonds than the other, so a better rebuilt core would probably bind less."]}, "run_times": ["r²SCAN relaxation of the host alone in the dipole's cell, with a search for lower electronic states, in our DFT code (480 atoms): 604 s on 16 vCPUs (AMD EPYC).", "a search of a defect's sites and shapes, with the learned potential PET-MAD, 2 runs (480 atoms): 433 to 632 s each on 16 vCPUs (AMD EPYC).", "r²SCAN relaxation of the defect in the dipole's cell, with a search for lower electronic states, in our DFT code, 17 runs (481 atoms): 19 to 74 s each on one H100.", "relaxations with a learned potential, and not DFT, 8 runs (481 atoms): 8 to 32 s each on one shared H100.", "HSE06 single point of the defect in the dipole's cell, with a search for lower electronic states, in our DFT code, 4 runs (481 atoms): 23 to 29 s each on one H100.", "HSE06 single point of the host alone in the dipole's cell, with a search for lower electronic states, in our DFT code (480 atoms): 24 s on one H200.", "r²SCAN relaxation of carriers that the clean core traps, in the dipole's cell, with a search for lower electronic states, in our DFT code, 13 runs (480 atoms): 650 to 3,974 s each on 16 vCPUs (AMD EPYC, Intel Xeon).", "HSE06 single point of carriers that the clean core traps, in the dipole's cell, with a search for lower electronic states, in our DFT code, 2 runs (480 atoms): 26 to 27 s each on one H200.", "HSE06 single point of carriers that the clean core traps, in the dipole's cell, with a search for lower electronic states, in our DFT code, 4 runs (480 atoms): 965 to 1,802 s each on 16 vCPUs (AMD EPYC, AMD EPYC 9755, Intel Xeon).", "r²SCAN relaxation of the host after the guest has left, in the dipole's cell, with a search for lower electronic states, in our DFT code (480 atoms): 831 s on 16 vCPUs (Intel Xeon).", "dielectric-dependent r²SCAN hybrid single point of the defect in the dipole's cell, with a search for lower electronic states, in our DFT code (481 atoms): 31 s on one H100.", "dielectric-dependent r²SCAN hybrid single point of the host alone in the dipole's cell, with a search for lower electronic states, in our DFT code (480 atoms): 31 s on one H200.", "r²SCAN relaxation of the host alone in the perfect supercell, with a search for lower electronic states, in our DFT code (480 atoms): 204 s on 16 vCPUs (AMD EPYC).", "r²SCAN relaxation of the defect in the perfect supercell, with a search for lower electronic states, in our DFT code, 2 runs (481 atoms): 15 s each on one H100.", "HSE06 single point of the defect in the perfect supercell, with a search for lower electronic states, in our DFT code (481 atoms): 23 s on one H100.", "HSE06 single point of the host alone in the perfect supercell, with a search for lower electronic states, in our DFT code (480 atoms): 27 s on one H100.", "dielectric-dependent r²SCAN hybrid single point of the defect in the perfect supercell, with a search for lower electronic states, in our DFT code (481 atoms): 30 s on one H100.", "dielectric-dependent r²SCAN hybrid single point of the host alone in the perfect supercell, with a search for lower electronic states, in our DFT code (480 atoms): 33 s on one H100."]}